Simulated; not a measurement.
{"series": "Au on Nb's site in different crystals", "what_changes": "the host, in order of its band gap", "about": "These values are gathered from the members' own records, and the series may have further members that aren't given here. A pair of members is compared in the methods that have both. The methods disagree on it if two put it in opposite orders, each by more than any stated margin, and it's otherwise too close to tell if one is within that margin. Signs are counted likewise. A percentage is null where the mean size is within the margin. Agreement between methods doesn't show that they're right.", "quantities": [{"quantity": "the acceptor level, at which it turns negative, in eV above the valence-band top", "methods_and_checks": ["Each member is one guest atom in a supercell at one k-point, corrected for the cell's size, and usually by a larger cell in r²SCAN, which in narrow gaps has four. With VASP its structures were searched for in PBEsol and relaxed in r²SCAN, with rVV10 where that is named. The hybrids HSE06 and DD-RSH-CAM, in our DFT code, start mainly from those and from each other's, and r²SCAN's levels are set against HSE06's band edges, so the three aren't independent. Spin–orbit coupling is left out. Where an element has several sites, members may be on different ones. A value that isn't settled is left out, and the members' own records have further doubts. On 104 measured levels r²SCAN was 14% of the gap off on average, which passed our mark. It missed on 3d metals on a site and in Ge. On 105 measured levels HSE06 was 13% of the gap off on average, which passed our mark. It missed on 3d metals on a site, on interstitials and in Ge. On 98 measured levels DD-RSH-CAM was 16% of the gap off on average, which passed our mark. It missed on 3d metals on a site, on interstitials, in Ge, on single acceptors, on interstitial hydrogen and on 3d metals. The tests of the method as it's run here weren't blind: the calculation, and our rules for which values count, were refined after results on those cases had been seen, though nothing was fitted to them. In earlier blind tests against measurement, all three passed our mark on hydrogen and missed it on single donors, and r²SCAN passed it on 3d metals and missed it on single acceptors. A level in the gap is never negative, so the tally of signs says nothing here."], "members": [{"member": "Nb2O5 (C2/c)", "note": "It is (0/−2) in each method.", "r²SCAN": 2.25, "HSE06": 1.91, "DD-RSH-CAM": 2.2}, {"member": "LiNbO3 (R3c)", "note": "It is (0/−2) in each method.", "r²SCAN": 2.7, "HSE06": 2.51, "DD-RSH-CAM": 3.01}], "agreement": {"margin": 0.05, "all methods": {"on_each_member's_sign": {"agree": 2, "disagree": 0}, "on_each_pair's_order": {"agree": 1, "disagree": 0}}, "HSE06 against r²SCAN": {"on_each_member's_sign": {"agree": 2, "disagree": 0}, "on_each_pair's_order": {"agree": 1, "disagree": 0}, "mean_difference": -0.265, "mean_absolute_difference_as_percent_of_the_mean_size": 10.7, "mean_absolute_difference_in_changes_between_members_as_percent_of_their_mean_size": 33.3}, "DD-RSH-CAM against r²SCAN": {"on_each_member's_sign": {"agree": 2, "disagree": 0}, "on_each_pair's_order": {"agree": 1, "disagree": 0}, "mean_difference": 0.13, "mean_absolute_difference_as_percent_of_the_mean_size": 7.3, "mean_absolute_difference_in_changes_between_members_as_percent_of_their_mean_size": 80.0}}}, {"quantity": "formation energy from the elements at 0 K, with the Fermi level in mid-gap, in eV", "methods_and_checks": ["The guest comes from its element at 0 K, and any atom that it replaces returns to its own, so no compound limits their chemical potentials. The Fermi level is in the middle of HSE06's gap, and each method has its own lowest charge there. The elements have r²SCAN's structures and magnetic orders in each method, but for weak moments and moves worth under 0.05 eV, and any change that r²SCAN found in a larger supercell is added in each. Unless it's noted otherwise, the r²SCAN and rev-vdW-DF2 values are VASP's, shifted by our DFT code's difference from it on single points in r²SCAN. The HSE06 value comes from the same code and supercells as its levels, with no dispersion forces. The rev-vdW-DF2 value comes from single points in VASP on r²SCAN's structures and spins, at each charge within 0.5 eV of the lowest in r²SCAN. HSE06's and rev-vdW-DF2's formation energies haven't been checked against measurements."], "members": [{"member": "Nb2O5 (C2/c)", "note": "The charge in mid-gap is 0 in r²SCAN, −2 in HSE06, 0 in rev-vdW-DF2. HSE06's value rests on elemental Nb, and a hybrid is poorly suited to a metal with partly filled d bands. The shift of VASP's values is 0.56 eV upwards.", "r²SCAN": 11.79, "HSE06": 12.12, "rev-vdW-DF2": 11.21}, {"member": "LiNbO3 (R3c)", "note": "The shift of VASP's values is 0.53 eV upwards.", "r²SCAN": 11.59, "rev-vdW-DF2": 11.02}], "agreement": {"margin": 0.1, "all methods": {"on_each_member's_sign": {"agree": 2, "disagree": 0}, "on_each_pair's_order": {"agree": 1, "disagree": 0}}, "rev-vdW-DF2 against r²SCAN": {"on_each_member's_sign": {"agree": 2, "disagree": 0}, "on_each_pair's_order": {"agree": 1, "disagree": 0}, "mean_difference": -0.575, "mean_absolute_difference_as_percent_of_the_mean_size": 4.9, "mean_absolute_difference_in_changes_between_members_as_percent_of_their_mean_size": 5.0}}}]}